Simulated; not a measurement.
{"formula": "ScRhPtIn", "space_group": "I-4m2", "property": "relaxed structure and formation energy", "method": {"name": "r²SCAN", "program": "our DFT code", "known_error": "On alloys and other crystals with few anions or none in our tests, it missed measured formation enthalpies by 0.05 eV per atom and volumes by 1.5% on average. Its competing phases and elements may have used any of our builds. Put on one zero, their energies agreed within 0.13 meV per atom in nine of ten, but about one magnetic run in fifty ended in another state."}, "notes": ["A learned potential took the relaxation's first steps, and DFT finished it. No distortion of lower symmetry was looked for, except any that an order of spins or orbitals brings, so the crystal may be unstable against one.", "The values with spin–orbit coupling rest on a further run, with no atom moved. All the others leave it out. In our tests on six compounds, our DFT code and VASP differed by 0.01 eV per atom on average in the coupling's effect on the formation energy.", "The hull is built from a list of measured and predicted phases of these elements, in the same method. Most of those were relaxed by a learned potential and then loosely by DFT, which in a few left the potential's cell as it was.", "In our tests the cohesive energies of 22 transition metals missed by 0.4 eV per atom on average, and a compound carries its elements' errors in proportion.", "The states at the Fermi level are averaged over about 0.1 eV.", "The formation energy is relative to hcp Sc (ferromagnetic in r²SCAN, unlike the real metal; the moments lower that metal by about 40 meV per Sc atom), fcc Rh, fcc Pt and tetragonal In.", "Our list of phases has no other structure of this formula, so none was compared."], "structure": {"cell": {"a": 4.307, "c": 7.252}, "sites": [["Sc", "2a", 0, 0, 0], ["Rh", "2c", 0, 0.5, 0.25], ["Pt", "2d", 0, 0.5, 0.75], ["In", "2b", 0, 0, 0.5]], "relaxed_in": "r²SCAN", "before_relaxation": {"source": "a calculated one from the Alexandria database", "space_group": "I-4m2", "cell": {"a": 4.337, "c": 7.312}, "sites": [["Sc", "2a", 0, 0, 0], ["Rh", "2c", 0, 0.5, 0.25], ["Pt", "2d", 0, 0.5, 0.75], ["In", "2b", 0, 0, 0.5]]}}, "values": {"formation_energy_eV_per_atom": -0.973, "energy_above_hull_meV_per_atom": 2, "cohesive_energy_eV_per_atom": 5.36, "band_gap_eV": 0.0, "states_at_fermi_level_per_eV_per_atom": 0.26, "unenhanced_sommerfeld_coefficient_mJ_per_K2_per_mol_of_atoms": 0.62, "density_g_per_cm3": 11.3, "volume_Å3_per_atom": 16.82, "magnetic_order": "none", "formation_energy_with_spin_orbit_eV_per_atom": -0.958, "band_gap_with_spin_orbit_eV": 0.0, "states_at_fermi_level_with_spin_orbit_per_eV_per_atom": 0.26, "dimensions_of_bonding": 3, "is_polar": false, "nearest_neighbours_Å": {"Rh–In": 2.82, "Sc–Pt": 2.82, "Sc–Rh": 2.82}, "neighbours": {"Sc": "4 Rh at 2.82 Å, 4 Pt at 2.82 Å and 4 In at 3.05 Å [cuboctahedron]", "Rh": "4 Sc at 2.82 Å, 4 In at 2.82 Å and 4 Pt at 3.05 Å [cuboctahedron]", "Pt": "4 Sc at 2.82 Å, 4 In at 2.82 Å and 4 Rh at 3.05 Å [cuboctahedron]", "In": "4 Rh at 2.82 Å, 4 Pt at 2.82 Å and 4 Sc at 3.05 Å [cuboctahedron]"}, "lowest_mixture_of_other_formulas": [{"formula": "ScPt2In", "space_group": "Pmma", "share_of_atoms": 0.5, "formation_energy_eV_per_atom": -1.022, "structure_is_from": "our own calculations"}, {"formula": "ScRh2In", "space_group": "Fm-3m", "share_of_atoms": 0.5, "formation_energy_eV_per_atom": -0.926, "structure_is_from": "the Materials Project"}], "energy_above_that_mixture_meV_per_atom": 2}, "notes_on_the_results": {"notes": ["No lower state came from starting with parallel spins."]}, "run_times": {"relaxation_and_ground_state": ["The learned potential PET-MAD, first guess at the structure, which DFT may not use (4 atoms): 18 s on 4 vCPUs (Intel Xeon).", "Our DFT code, r²SCAN single point, 4 runs (4 atoms): from 7 s (8×8×8 k-mesh, light settings) to 10 s (8×8×8 k-mesh, spin-polarised, light settings) on 4 vCPUs (AMD EPYC), summing to 36 s.", "Our DFT code, r²SCAN relaxation (4 atoms, 600 k-points, 7 steps): 14 s on 4 vCPUs (AMD EPYC).", "Our DFT code, r²SCAN relaxation (4 atoms, 3,456 k-points, 5 steps): 14 s on 16 vCPUs (AMD EPYC).", "Our DFT code, r²SCAN single point with band energies (4 atoms, 9×9×9 k-mesh, bands at 307 k-points): 12 s on 4 vCPUs (AMD EPYC).", "Our DFT code, r²SCAN single point with density of states (4 atoms, 2,025 k-points): 14 s on 4 vCPUs (AMD EPYC).", "Our DFT code, r²SCAN+SOC single point with density of states (4 atoms, 2,025 k-points): 18 s on 16 vCPUs (AMD EPYC).", "Together these used 15 vCPU-minutes."]}}